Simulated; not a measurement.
{"material": "amorphous SiO₂/largely crystalline HfO₂ with an oxide layer of 75% Sc and 25% Ga", "family": "dipole layers between amorphous silica and largely crystalline hafnia", "design": {"dopant": "Ga", "codopant": "Sc", "share": 75}, "added_cations_1e14_per_cm2": {"Ga": 1.81, "Sc": 5.44}, "method": "Learned potentials made this structure. NEP89 quenched the two films, and PET-MAD relaxed them, and then, with every mass set to 25 u, melted the middle of the stack at 5000 K, held it at 3200 K for 4.5 ps, cooled it to 1400 K in 9 ps and then to 100 K, and relaxed it. r²SCAN at 500 eV (PAW, Γ point, dipole correction) then relaxed it for up to 12 steps, towards 0.12 eV/Å. Atoms tagged 0 stayed where the potentials put them, and those tagged 2 moved as one body. The undoped stacks' and crystalline oxides' values were calculated beforehand in the DFT code, with the same PAW files. A threshold shift is the vacuum step of a blank, which is the same stack with a layer of HfO₂, less this stack's.", "check_against_measurements": "This method missed its check: for six elements, differences between mean shifts were 0.32 V off, where 0.25 was allowed and predicting no change gives 0.44. That supports a large change's direction, and not its size. The other quantities are unchecked. No measured shift was compared for Ga. Measured with Sc alone, in other stacks: −0.05 V for a whole film of its oxide, with fixed charge taken out (Adachi et al., ECS Transactions 11(4), 157, 2007).", "limits": "There is no silicon channel, gate metal or fixed charge, and the layer was put at the interface by hand. The potentials have no explicit long-range electrostatics. PET-MAD's energies favour large dipoles more than r²SCAN's do, so it probably exaggerates differences between layers. The slab's free faces can set its gap. The melt's height is fixed by an assumed volume for each oxide, which the added thickness mostly repeats.", "note": "This is one small glass. Its step scatters from glass to glass by 0.6 to 1.2 V, depending on the layer, so only the mean of many is a prediction. A state's shares are as the DFT code divides it among the atoms, and another division would give other shares.", "zero_of_the_shifts": "The blank only adds HfO₂ to HfO₂, which should shift nothing, yet its vacuum step lies 0.26 ± 0.05 V from that of the stack with no layer, for an unknown cause. So the zero of these shifts is unsure by about that much, and those from the blank were mostly more negative than the measured ones. This layer's mean shift is negative from the blank and positive from the stack with no layer, so the calculation doesn't show which way it moves a threshold.", "threshold_shift_of_all_cells_V": {"mean": -0.206, "standard_error": 0.065, "cells": 125, "mean_from_the_stack_with_no_layer": 0.062}, "r2SCAN": {"vacuum_step_hafnia_less_silica_eV": -1.582, "slab_gap_eV": 4.27, "highest_filled_state_shares": {"O": 0.94, "Si": 0.0, "Hf": 0.05, "Ga": 0.0, "Sc": 0.0}, "lowest_empty_state_shares": {"O": 0.38, "Si": 0.0, "Hf": 0.55, "Ga": 0.0, "Sc": 0.06}, "threshold_shift_V": -0.313, "largest_force_left_eV_per_angstrom": 0.055, "dopants": {"Ga": {"effective_coordination_number": 3.88, "oxygen_bond_angstrom": 1.852, "share_of_its_oxygens_on_Si": 0.86, "share_of_its_oxygens_on_Hf": 0.0}, "Sc": {"effective_coordination_number": 4.62, "oxygen_bond_angstrom": 2.062, "share_of_its_oxygens_on_Si": 0.58, "share_of_its_oxygens_on_Hf": 0.42}}, "Si_O_Si_bridges": 38, "oxygens_on_one_Si": 20, "O_O_bonds": 0}, "structure_from_the_learned_potentials": {"cell_angstrom": [10.5, 10.5, 29.0], "elements": "O O O O Si Si O Si Si Si Si O O Si O O O O Si O O O Si O O O Si Si O Si Si Si Si O O O O Si O O O Si O Si O O O O Si O O O O O O Si Si O Si O O O O O Si O O O O Si O O Hf O O O O O O O O O O O O O O Hf O Hf O Hf O O Hf O O O O O Hf Hf O Hf O O O O O Hf O Hf Hf Hf O Hf O Hf O Hf O O O O O O Hf Hf Hf O Hf O O O Hf Hf Hf O O O O Hf Hf O O O O Ga O Sc Sc O Sc O O O Sc Ga O Sc Sc O O O", "tags": "11100110101111110100100100100100010101110111101110000011010011101010010111211112112221122211221212112121222222211222121212121112221211212112111211111111111111111111", "positions_angstrom": [[1.73, 4.468, 11.407], [0.966, 8.038, 18.574], [8.067, 0.103, 11.531], [1.158, 9.436, 7.467], [10.282, 9.322, 8.273], [7.99, 8.995, 11.664], [3.307, 10.446, 13.394], [3.871, 9.848, 6.781], [10.442, 1.353, 13.436], [7.702, 5.45, 6.732], [3.875, 0.2, 9.753], [3.569, 1.654, 15.439], [6.875, 8.58, 12.786], [9.869, 4.023, 16.615], [4.102, 5.266, 12.114], [1.425, 6.856, 16.206], [6.388, 6.367, 6.533], [2.434, 0.16, 10.534], [8.786, 3.986, 9.125], [4.925, 8.612, 6.611], [10.258, 4.469, 9.548], [4.45, 1.598, 9.102], [5.206, 7.167, 7.294], [0.281, 0.675, 12.018], [5.641, 7.363, 8.859], [8.546, 9.056, 5.693], [5.969, 7.536, 10.393], [4.771, 2.083, 7.589], [7.656, 3.997, 5.998], [1.126, 5.15, 10.046], [1.164, 9.407, 5.855], [3.706, 4.853, 8.189], [9.131, 0.048, 6.096], [4.706, 4.676, 9.483], [3.899, 6.18, 7.254], [8.005, 3.195, 10.311], [9.299, 10.493, 7.725], [7.474, 1.249, 14.453], [7.428, 5.012, 13.274], [6.339, 6.041, 10.974], [9.624, 7.906, 7.812], [1.017, 10.069, 11.081], [0.763, 6.67, 10.51], [2.679, 0.428, 14.762], [4.674, 8.056, 11.175], [0.422, 7.996, 5.447], [7.252, 2.305, 13.2], [7.346, 8.4, 10.307], [5.209, 4.896, 10.993], [3.931, 3.467, 7.357], [6.352, 2.299, 7.457], [4.395, 0.877, 6.546], [0.125, 0.099, 5.389], [2.744, 9.601, 5.596], [10.248, 5.979, 12.918], [6.447, 3.772, 13.247], [9.46, 7.758, 6.177], [1.159, 8.772, 12.026], [7.792, 2.586, 6.803], [8.871, 6.288, 5.956], [5.805, 3.53, 11.702], [8.236, 7.284, 14.862], [9.069, 0.821, 14.288], [8.246, 1.367, 5.814], [0.626, 7.227, 12.053], [8.867, 2.793, 8.014], [1.087, 0.883, 14.554], [2.251, 5.004, 8.888], [7.91, 5.144, 8.338], [2.589, 5.184, 12.614], [3.472, 9.816, 8.369], [0.054, 9.613, 9.838], [4.004, 3.815, 15.851], [5.616, 5.809, 19.158], [1.534, 9.462, 23.608], [6.318, 9.259, 16.6], [8.658, 7.767, 17.849], [8.404, 2.49, 19.877], [0.298, 4.831, 17.688], [6.776, 5.964, 23.611], [3.26, 9.518, 19.887], [8.563, 3.947, 17.636], [1.848, 7.711, 21.791], [9.591, 9.467, 23.558], [9.588, 5.971, 23.566], [7.118, 1.816, 15.934], [0.437, 2.685, 19.609], [5.629, 0.714, 23.179], [4.378, 4.221, 21.598], [8.22, 5.967, 22.089], [6.057, 8.925, 19.44], [4.706, 7.476, 19.489], [4.378, 0.714, 21.593], [7.104, 4.216, 21.795], [3.266, 7.477, 15.599], [7.103, 0.715, 21.795], [8.717, 0.797, 17.882], [4.334, 5.974, 23.556], [8.501, 5.938, 19.991], [0.794, 0.298, 18.154], [5.632, 4.215, 23.183], [4.609, 0.934, 19.555], [7.102, 7.716, 21.797], [4.413, 4.174, 19.263], [1.851, 0.714, 21.791], [9.63, 0.715, 21.605], [9.59, 2.465, 23.56], [6.777, 9.466, 23.611], [1.849, 4.218, 21.785], [2.966, 9.463, 22.075], [4.335, 9.466, 23.548], [9.948, 1.033, 19.54], [2.339, 9.551, 18.049], [0.386, 0.713, 23.186], [9.63, 4.218, 21.606], [5.628, 7.715, 23.183], [9.99, 9.251, 15.926], [0.386, 4.214, 23.186], [3.068, 4.49, 17.699], [0.384, 7.712, 23.189], [2.607, 9.653, 15.868], [1.532, 5.96, 23.609], [8.843, 9.476, 19.91], [1.533, 2.467, 23.602], [9.785, 5.026, 15.349], [3.322, 2.423, 19.925], [7.146, 2.514, 18.099], [2.969, 5.965, 22.078], [8.218, 9.466, 22.087], [4.336, 2.466, 23.547], [9.763, 4.296, 19.515], [6.777, 2.465, 23.607], [5.822, 2.689, 19.656], [4.102, 5.762, 15.564], [8.22, 2.465, 22.085], [9.732, 7.521, 19.568], [2.968, 2.467, 22.073], [5.336, 3.341, 17.302], [6.236, 0.706, 18.22], [9.631, 7.712, 21.605], [3.164, 5.989, 19.893], [1.843, 6.092, 18.231], [7.506, 9.468, 18.226], [4.378, 7.714, 21.595], [0.534, 5.896, 19.816], [10.26, 2.909, 13.214], [2.215, 4.344, 13.982], [8.463, 6.495, 13.235], [6.328, 0.098, 14.32], [6.635, 8.497, 14.796], [10.215, 0.591, 16.372], [5.343, 3.66, 14.378], [4.794, 9.398, 12.588], [2.054, 6.703, 12.871], [3.532, 7.698, 17.696], [9.229, 7.944, 12.098], [6.987, 1.691, 11.052], [0.314, 4.448, 13.923], [5.088, 0.147, 10.882], [5.325, 0.572, 16.332], [9.83, 7.409, 16.15], [4.698, 8.244, 14.394], [10.394, 2.602, 16.206], [3.805, 0.444, 17.79]]}, "structure_after_r2SCAN": {"cell_angstrom": [10.5, 10.5, 29.0], "elements": "O O O O Si Si O Si Si Si Si O O Si O O O O Si O O O Si O O O Si Si O Si Si Si Si O O O O Si O O O Si O Si O O O O Si O O O O O O Si Si O Si O O O O O Si O O O O Si O O Hf O O O O O O O O O O O O O O Hf O Hf O Hf O O Hf O O O O O Hf Hf O Hf O O O O O Hf O Hf Hf Hf O Hf O Hf O Hf O O O O O O Hf Hf Hf O Hf O O O Hf Hf Hf O O O O Hf Hf O O O O Ga O Sc Sc O Sc O O O Sc Ga O Sc Sc O O O", "tags": "11100110101111110100100100100100010101110111101110000011010011101010010111211112112221122211221212112121222222211222121212121112221211212112111211111111111111111111", "positions_angstrom": [[1.744, 4.495, 11.402], [1.13, 8.065, 18.535], [8.112, 0.117, 11.483], [1.158, 9.436, 7.467], [10.282, 9.322, 8.273], [8.026, 9.011, 11.602], [3.395, 10.524, 13.328], [3.871, 9.848, 6.781], [10.517, 1.407, 13.372], [7.702, 5.45, 6.732], [3.908, 0.19, 9.741], [3.671, 1.705, 15.382], [6.91, 8.591, 12.725], [10.003, 4.034, 16.549], [4.148, 5.269, 12.082], [1.5, 6.882, 16.153], [6.388, 6.367, 6.533], [2.486, 0.141, 10.543], [8.786, 3.986, 9.125], [4.925, 8.612, 6.611], [10.252, 4.492, 9.559], [4.45, 1.598, 9.102], [5.206, 7.167, 7.294], [0.334, 0.722, 11.957], [5.641, 7.363, 8.859], [8.546, 9.056, 5.693], [5.991, 7.553, 10.379], [4.771, 2.083, 7.589], [7.656, 3.997, 5.998], [1.13, 5.165, 10.04], [1.164, 9.407, 5.855], [3.706, 4.853, 8.189], [9.131, 0.048, 6.096], [4.731, 4.682, 9.462], [3.899, 6.18, 7.254], [8.018, 3.192, 10.306], [9.299, 10.493, 7.725], [7.574, 1.267, 14.385], [7.572, 4.997, 13.18], [6.376, 6.062, 10.961], [9.624, 7.906, 7.812], [1.054, 10.077, 11.064], [0.821, 6.7, 10.492], [2.769, 0.496, 14.697], [4.696, 8.071, 11.164], [0.422, 7.996, 5.447], [7.332, 2.31, 13.132], [7.357, 8.43, 10.253], [5.253, 4.907, 10.962], [3.931, 3.467, 7.357], [6.352, 2.299, 7.457], [4.395, 0.877, 6.546], [0.125, 0.099, 5.389], [2.744, 9.601, 5.596], [10.332, 6.052, 12.921], [6.556, 3.788, 13.181], [9.46, 7.758, 6.177], [1.18, 8.804, 12.051], [7.792, 2.586, 6.803], [8.871, 6.288, 5.956], [5.852, 3.546, 11.67], [8.293, 7.289, 14.783], [9.161, 0.845, 14.217], [8.246, 1.367, 5.814], [0.71, 7.246, 12.036], [8.867, 2.793, 8.014], [1.185, 0.956, 14.471], [2.251, 5.004, 8.888], [7.91, 5.144, 8.338], [2.643, 5.194, 12.586], [3.472, 9.816, 8.369], [0.082, 9.608, 9.836], [4.136, 3.832, 15.806], [5.754, 5.858, 19.06], [1.715, 9.476, 23.523], [6.478, 9.294, 16.534], [8.824, 7.814, 17.759], [8.562, 2.49, 19.792], [0.479, 4.792, 17.609], [6.957, 5.977, 23.526], [3.411, 9.531, 19.799], [8.712, 3.968, 17.576], [2.029, 7.725, 21.707], [9.773, 9.48, 23.474], [9.769, 5.984, 23.481], [7.236, 1.838, 15.867], [0.592, 2.679, 19.534], [5.81, 0.728, 23.095], [4.56, 4.235, 21.513], [8.402, 5.981, 22.004], [6.198, 8.947, 19.366], [4.826, 7.513, 19.389], [4.56, 0.728, 21.508], [7.285, 4.23, 21.71], [3.318, 7.481, 15.477], [7.284, 0.729, 21.71], [8.857, 0.793, 17.789], [4.516, 5.988, 23.472], [8.672, 5.95, 19.904], [0.926, 0.293, 18.072], [5.814, 4.229, 23.098], [4.762, 0.955, 19.471], [7.284, 7.729, 21.713], [4.585, 4.209, 19.183], [2.033, 0.728, 21.706], [9.812, 0.729, 21.52], [9.771, 2.479, 23.475], [6.958, 9.479, 23.526], [2.03, 4.231, 21.701], [3.148, 9.477, 21.99], [4.516, 9.48, 23.463], [10.092, 1.041, 19.454], [2.478, 9.563, 17.956], [0.567, 0.727, 23.101], [9.811, 4.231, 21.521], [5.809, 7.728, 23.099], [10.134, 9.262, 15.761], [0.568, 4.228, 23.102], [3.229, 4.522, 17.629], [0.565, 7.726, 23.105], [2.668, 9.725, 15.795], [1.714, 5.974, 23.524], [8.988, 9.495, 19.839], [1.714, 2.481, 23.518], [9.88, 5.063, 15.31], [3.489, 2.445, 19.842], [7.298, 2.529, 18.017], [3.15, 5.979, 21.993], [8.4, 9.479, 22.002], [4.517, 2.48, 23.462], [9.933, 4.298, 19.434], [6.958, 2.479, 23.522], [5.982, 2.719, 19.572], [4.159, 5.782, 15.45], [8.402, 2.479, 22.001], [9.888, 7.539, 19.483], [3.149, 2.48, 21.988], [5.487, 3.375, 17.234], [6.385, 0.729, 18.153], [9.812, 7.726, 21.52], [3.315, 6.02, 19.816], [1.984, 6.106, 18.146], [7.652, 9.49, 18.159], [4.559, 7.727, 21.51], [0.69, 5.906, 19.722], [10.305, 2.958, 13.146], [2.268, 4.358, 13.948], [8.523, 6.53, 13.144], [6.429, 0.117, 14.262], [6.717, 8.505, 14.736], [10.354, 0.582, 16.288], [5.482, 3.7, 14.34], [4.857, 9.43, 12.554], [2.147, 6.732, 12.848], [3.658, 7.718, 17.575], [9.25, 7.959, 12.026], [7.004, 1.677, 11.013], [0.377, 4.478, 13.87], [5.158, 0.152, 10.838], [5.459, 0.581, 16.269], [9.922, 7.424, 16.028], [4.769, 8.315, 14.364], [10.482, 2.608, 16.104], [3.967, 0.443, 17.71]]}, "run_times": ["melt and quench of 2 cells with the learned potential PET-MAD, 64 runs (164 atoms): 4,152 to 5,146 s each on 4 vCPUs (AMD EPYC).", "r²SCAN relaxation, 127 runs (164 atoms): 97 to 1,127 s each on 16 vCPUs (AMD EPYC, Intel Xeon).", "HSE06 single point, 4 runs (164 atoms): 407 to 981 s each on 16 vCPUs (AMD EPYC, Intel Xeon)."]}